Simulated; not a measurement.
{"series": "Ions by the loss of CO from FeCp(CO)X, in the gas", "what_changes": "the ligand X", "about": "These values are gathered from the members' own records, and the series may have further members that aren't given here. A pair of members is compared in the methods that have both. The methods disagree on it if two put it in opposite orders, each by more than any stated margin, and it's otherwise too close to tell if one is within that margin. Signs are counted likewise. A percentage is null where the mean size is within the margin. Agreement between methods doesn't show that they're right.", "quantities": [{"quantity": "the threshold at 0 K of dissociative ionisation, in eV", "methods_and_checks": ["A threshold is the least energy that an electron has to bring for the parts at rest, with no barrier or resonance calculated, and a negative one means that the step gives out energy. Single points in PySCF, in a triple-zeta basis with diffuse functions (quadruple zeta for CCSD(T)), on ωB97X-D3(BJ) structures, with a shared spin–orbit shift and, unless the value is vertical, zero-point energy. A member may never have been made. Each ion has the lowest form that any start reached. Other isomers weren't searched for, and may lie lower. The check that follows covers only the members that are marked as within it. On 16 measured thresholds of dissociative ionisation (of halomethanes, three hydrides and three carbonyls), ωB97M-V is off by a mean of 0.25 eV (2.1%), which passes the limit of 3% that was set beforehand, as do its trends."], "members": [{"member": "e⁻ + FeCpH(CO) → FeCpH⁺ (rearranged) + CO + 2 e⁻ (X = H)", "note": "FeCpH⁺ has 1 stretched or broken Fe–H bond (2.54 Å) and 1 new C–H contact at a bonding distance (1.11 Å). So this value isn't comparable with an intact ion's. ωB97M-V is 0.62 eV from CCSD(T) for this value, so the main value is unsure. CCSD(T) is unsure, since its triples move it by 0.84 eV for this value.", "ωB97M-V": 8.33, "PBE0-D3(BJ)": 8.6, "r²SCAN-D4": 9.38, "B2GP-PLYP-D3(BJ)": 8.62, "CCSD(T)": 8.95}, {"member": "e⁻ + FeCpEt(CO) → FeCpEt⁺ + CO + 2 e⁻ (X = Et)", "note": "FeCpEt(CO) has 1 further Fe–C contact at a bonding distance (2.14 Å) and 1 further Fe–H contact at a bonding distance (1.66 Å). The methods disagree on the spin of FeCpEt(CO): the triplet is lower in PBE0-D3(BJ), by up to 0.03 eV. The relaxed FeCpEt(CO) is taken as the singlet in every method. The doublet of FeCpEt⁺ lies too close to its quartet to be sure of its spin. Its own record has more doubts.", "ωB97M-V": 7.96, "PBE0-D3(BJ)": 7.91, "r²SCAN-D4": 8.61, "B2GP-PLYP-D3(BJ)": 8.98}, {"member": "e⁻ + FeCp(SiH3)(CO) → FeCp(SiH3)⁺ (rearranged) + CO + 2 e⁻ (X = SiH3, silyl)", "note": "FeCp(SiH3)⁺ has 1 new Fe–H contact at a bonding distance (1.74 Å) and 1 new C–Si contact at a bonding distance (2.03 Å). So this value isn't comparable with an intact ion's. In the reference determinant of B2GP-PLYP-D3(BJ), FeCp(SiH3)(CO) is a mixture of spins (⟨S²⟩ is 2.20, against 2.00 for a pure triplet), which makes B2GP-PLYP-D3(BJ) less sure.", "ωB97M-V": 7.99, "PBE0-D3(BJ)": 8.26, "r²SCAN-D4": 8.9, "B2GP-PLYP-D3(BJ)": 8.44}, {"member": "e⁻ + FeCpCl(CO) → FeCpCl⁺ + CO + 2 e⁻ (X = Cl)", "note": "The methods disagree on the spin of FeCpCl⁺: in CCSD(T) the sextet, at the neutral's structure, is 0.07 eV below the relaxed quartet that is given, in electronic energy. The methods disagree on the spin of FeCpCl⁺: the sextet is lower in PBE0-D3(BJ) and B2GP-PLYP-D3(BJ), by up to 0.23 eV. The relaxed FeCpCl⁺ is taken as the quartet in every method. The quintet of FeCpCl(CO) lies too close to its triplet to be sure of its spin. Its own record has more doubts.", "ωB97M-V": 8.65, "PBE0-D3(BJ)": 8.66, "r²SCAN-D4": 9.02, "B2GP-PLYP-D3(BJ)": 8.89}], "agreement": {"margin": 0.05, "all methods": {"on_each_member's_sign": {"agree": 4, "disagree": 0}, "on_each_pair's_order": {"agree": 2, "disagree": 4}}, "PBE0-D3(BJ) against ωB97M-V": {"on_each_member's_sign": {"agree": 4, "disagree": 0}, "on_each_pair's_order": {"agree": 5, "disagree": 0, "too_close_to_tell": 1}, "mean_difference": 0.125, "mean_absolute_difference_as_percent_of_the_mean_size": 1.8, "mean_absolute_difference_in_changes_between_members_as_percent_of_their_mean_size": 50.6}, "r²SCAN-D4 against ωB97M-V": {"on_each_member's_sign": {"agree": 4, "disagree": 0}, "on_each_pair's_order": {"agree": 4, "disagree": 1, "too_close_to_tell": 1}, "mean_difference": 0.745, "mean_absolute_difference_as_percent_of_the_mean_size": 9.0, "mean_absolute_difference_in_changes_between_members_as_percent_of_their_mean_size": 95.4}, "B2GP-PLYP-D3(BJ) against ωB97M-V": {"on_each_member's_sign": {"agree": 4, "disagree": 0}, "on_each_pair's_order": {"agree": 3, "disagree": 2, "too_close_to_tell": 1}, "mean_difference": 0.5, "mean_absolute_difference_as_percent_of_the_mean_size": 6.1, "mean_absolute_difference_in_changes_between_members_as_percent_of_their_mean_size": 103.7}}}, {"quantity": "the threshold at 0 K of dissociative attachment, with the electron on what remains, in eV", "methods_and_checks": ["A threshold is the least energy that an electron has to bring for the parts at rest, with no barrier or resonance calculated, and a negative one means that the step gives out energy. Single points in PySCF, in a triple-zeta basis with diffuse functions (quadruple zeta for CCSD(T)), on ωB97X-D3(BJ) structures, with a shared spin–orbit shift and, unless the value is vertical, zero-point energy. A member may never have been made. Each ion has the lowest form that any start reached. Other isomers weren't searched for, and may lie lower. Thresholds of attachment aren't checked against measurements."], "members": [{"member": "e⁻ + FeCpH(CO) → FeCpH⁻ + CO (X = H)", "note": "ωB97M-V is 0.43 eV from CCSD(T) for this value, so the main value is unsure.", "ωB97M-V": -0.13, "PBE0-D3(BJ)": 0.26, "r²SCAN-D4": 0.75, "B2GP-PLYP-D3(BJ)": 0.18, "CCSD(T)": 0.3}, {"member": "e⁻ + FeCpEt(CO) → FeCpEt⁻ + CO (X = Et)", "note": "FeCpEt(CO) has 1 further Fe–C contact at a bonding distance (2.14 Å) and 1 further Fe–H contact at a bonding distance (1.66 Å). The methods disagree on the spin of FeCpEt(CO): the triplet is lower in PBE0-D3(BJ), by up to 0.03 eV. The relaxed FeCpEt(CO) is taken as the singlet in every method. ωB97M-V lies 0.30 eV outside the other functionals' range for this value, so the main value is unsure. In smaller compounds of transition metals where it did so, CCSD(T) usually lay towards the others. Its own record has more doubts.", "ωB97M-V": -0.08, "PBE0-D3(BJ)": 0.23, "r²SCAN-D4": 1.07}, {"member": "e⁻ + FeCp(SiH3)(CO) → FeCp(SiH3)⁻ + CO (X = SiH3, silyl)", "note": "ωB97M-V lies 0.44 eV outside the other functionals' range for this value, so the main value is unsure. In smaller compounds of transition metals where it did so, CCSD(T) usually lay towards the others. In the reference determinant of B2GP-PLYP-D3(BJ), FeCp(SiH3)(CO) is a mixture of spins (⟨S²⟩ is 2.20, against 2.00 for a pure triplet), which makes B2GP-PLYP-D3(BJ) less sure.", "ωB97M-V": -0.53, "PBE0-D3(BJ)": -0.09, "r²SCAN-D4": 0.45, "B2GP-PLYP-D3(BJ)": -0.03}, {"member": "e⁻ + FeCpCl(CO) → FeCpCl⁻ + CO (X = Cl)", "note": "The quintet of FeCpCl(CO) lies too close to its triplet to be sure of its spin.", "ωB97M-V": -1.05, "PBE0-D3(BJ)": -0.71, "r²SCAN-D4": -0.25, "B2GP-PLYP-D3(BJ)": -0.97}]}]}